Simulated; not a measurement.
{"formula": "Cu2ZnSiS4", "space_group": "Pmn2_1", "property": "relaxed structure and ground state", "method": {"name": "PBEsol", "program": "VASP 6.6.1", "in_general": "The crystal is relaxed with density functional theory in VASP, a plane-wave PAW code, using PBEsol, a GGA functional, with spin. DFT starts from a learned potential's guess (PET-MAD or PET-OMat) where that lies near the starting structure, and from the starting structure too where the guess goes far. A few collinear magnetic orders are tried wherever a moment survives, and the relaxation keeps the starting symmetry unless such an order lowers it. All this is at 0 K, for perfectly ordered crystals, without zero-point energy, spin–orbit coupling, a Hubbard U or long-range dispersion forces. VASP gives the energies, forces and stresses, and our own optimiser moves the atoms and the cell, with the stress corrected for the finite cutoff."}, "values": {"volume_Å3_per_atom": 17.57, "density_g_per_cm3": 4.12, "formation_energy_eV_per_atom": -0.587, "band_gap_eV": 1.36, "least_direct_gap_eV": 1.36, "magnetic_order": "none"}, "structure": {"cell": {"a": 7.282, "b": 6.353, "c": 6.076}, "sites": [["Cu", "4b", 0.2484, 0.1724, 0], ["Zn", "2a", 0, 0.3479, 0.4915], ["Si", "2a", 0, 0.6701, 0.9899], ["S", "2a", 0, 0.3511, 0.8746], ["S", "2a", 0, 0.682, 0.3441], ["S", "4b", 0.2385, 0.8359, 0.8701]], "relaxed_in": "PBEsol", "starting_structure": "a measured one from the Crystallography Open Database", "before_relaxation": {"space_group": "Pmn2_1", "cell": {"a": 7.437, "b": 6.4, "c": 6.139}, "sites": [["Cu", "4b", 0.2474, 0.1743, 0], ["Zn", "2a", 0, 0.3475, 0.496], ["Si", "2a", 0, 0.6743, 0.9921], ["S", "2a", 0, 0.3611, 0.874], ["S", "2a", 0, 0.6784, 0.3411], ["S", "4b", 0.2373, 0.8276, 0.8783]]}}, "measured": ["Measured at an unlisted temperature: a = 7.437 Å, b = 6.400 Å and c = 6.139 Å (Rosmus and Aitken, Acta Crystallographica E, 2011; COD 2229829). The relaxed volume is 3.8% smaller. In the measured cell, the relaxed fractional coordinates put every atom within 0.07 Å of its measured place."], "notes_on_the_results": {"notes": ["Relaxed Cu₂ZnSiS₄: space group Pmn2_1, 16 atoms in the primitive cell, 17.57 Å³ per atom, 4.12 g/cm³", "Neighbours: Cu has 4 S at 2.25 to 2.28 Å [CuS₄ tetrahedron, angles 105 to 113°]. Zn has 4 S (1 at 2.30, 1 at 2.33 and 2 at 2.35 Å) [ZnS₄ tetrahedron]. Si has 4 S (1 at 2.14, 1 at 2.15 and 2 at 2.16 Å) [SiS₄ tetrahedron]. S1 has 1 Si at 2.14 Å, 2 Cu at 2.27 Å and 1 Zn at 2.33 Å. S2 has 1 Si at 2.15 Å, 2 Cu at 2.26 Å and 1 Zn at 2.30 Å. S3 has 1 Si at 2.16 Å, 2 Cu at 2.25 and 2.28 Å and 1 Zn at 2.35 Å. The shortest Cu–Zn distance is 3.56 Å, Cu–Cu 3.62 Å, Cu–Si 3.64 Å and Zn–Si 3.64 Å.", "Formation energy: −0.587 eV per atom, from fcc Cu (space group Fm-3m), hcp Zn (space group P6_3/mmc), Si (space group Fd-3m) and orthorhombic S₈ (space group Fddd).", "Magnetism: no moments survive from a start with parallel spins.", "Band gap (PBEsol): 1.36 eV, direct, at Γ."]}, "run_times": {"this_calculation": ["VASP, PBEsol single point, 2 runs (16 atoms): 48 s (72 k-points) and 59 s (3×3×3 k-mesh, spin-polarised, light settings) on 32 vCPUs (AMD EPYC).", "The learned potential PET-OMat, finite-difference Hessian to precondition DFT's relaxation (16 atoms): 9 s on 4 vCPUs (Intel Xeon).", "VASP, PBEsol relaxation (16 atoms, 3×3×3 k-mesh, 3 steps): 44 s on 32 vCPUs (AMD EPYC).", "VASP, PBEsol single point with band energies (16 atoms, 36 k-points, bands at 76 k-points): 93 s on 32 vCPUs (AMD EPYC).", "Together these used 2.2 vCPU-hours."]}}